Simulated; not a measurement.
{"formula": "Cs2Hg3Sn2S8", "space_group": "P-1", "property": "Seebeck coefficient against doping and temperature", "of": {"carriers": "electrons"}, "method": {"name": "Boltzmann equation at a constant relaxation time, on HSE06's bands with spin–orbit coupling, as our own script fitted them to its levels and r²SCAN's", "program": "The DFT code and BoltzTraP2 26.3.1", "known_error": "In our only tests with gaps over 1 eV in r²SCAN, on three oxides and TiCoSb, whose gaps reach 2.2 eV, it fell short of all 14 measured coefficients, typically by a third. Our checks add no k-points between the lines that a note describes, so a value can occasionally be off by several times what they show, above all where many bands cross near an edge, as in a supercell."}, "notes": ["Each mass is that of one parabolic band with as many electrons and the same conductivity or Seebeck coefficient.", "The values without an axis are for grains of all orientations side by side. In so low a symmetry the axes are the conductivity's principal ones, which are found anew at each doping and temperature.", "While one sign of carrier conducts, the coefficient depends on how the relaxation time changes with energy, and not on its length. The second set of values has scattering in proportion to the density of states, which in doped crystals missed measurements by more, nearly always falling short, and sometimes had the wrong sign.", "The highest power factor is sought among the dopings of 10¹⁷ to 10²¹ per cm³ that give the coefficient the carriers' own sign, and leave the Fermi level within 0.5 eV of the gap.", "Doping only moves the Fermi level in the static crystal's bands, which is crude at 10²¹ per cm³. Phonon drag and polarons are left out, and whether the crystal can be so doped or so heated isn't calculated.", "The remaining notes are on the crystal's structure and ground state.", "The gap in r²SCAN+rVV10 is typically 20 to 30% too narrow, by our tests."], "caution": "Some of these results are doubtful; see the notes after them.", "structure": {"cell": {"a": 6.818, "b": 7.895, "c": 9.124, "alpha": 107.66, "beta": 92.71, "gamma": 109.44}, "sites": [["Cs", "2i", 0.3877, 0.5423, 0.7524], ["Hg", "1a", 0, 0, 0], ["Hg", "2i", 0.1652, 0.9135, 0.622], ["Sn", "2i", 0.2432, 0.8328, 0.2379], ["S", "2i", -0.0068, 0.6987, -0.0036], ["S", "2i", 0.1662, 0.6364, 0.3982], ["S", "2i", 0.2272, 0.1362, 0.3842], ["S", "2i", 0.4245, 0.1385, 0.8507]], "relaxed_in": "r²SCAN+rVV10", "starting_structure": "a calculated one from the Materials Project"}, "values": {"net_doping_per_cm3": [1e+18, 1e+19, 1e+20, 1e+21], "seebeck_coefficient_microvolt_per_K": {"300 K": [-354, -169, -52, null], "600 K": [-448, -255, -98, null], "900 K": [-506, -310, -138, null]}, "seebeck_coefficient_with_scattering_by_density_of_states_microvolt_per_K": {"300 K": [-307, -126, -26, null], "600 K": [-393, -201, -54, null], "900 K": [-444, -250, -81, null]}, "seebeck_coefficient_by_axis_microvolt_per_K": {"best conducting": {"300 K": [-353, -168, -50, null], "600 K": [-445, -252, -96, null], "900 K": [-503, -308, -136, null]}, "second": {"300 K": [-355, -170, -52, null], "600 K": [-448, -255, -99, null], "900 K": [-505, -310, -138, null]}, "third": {"300 K": [-357, -172, -54, null], "600 K": [-453, -260, -102, null], "900 K": [-511, -316, -141, null]}}, "conductivity_over_relaxation_time_1e18_per_ohm_m_s": {"300 K": [0.084, 0.82, 6.9, null], "600 K": [0.077, 0.76, 6.7, null], "900 K": [0.071, 0.7, 6.3, null]}, "conductivity_over_relaxation_time_by_axis_1e18_per_ohm_m_s": {"best conducting": {"300 K": [0.12, 1.2, 9.5, null], "600 K": [0.11, 1.1, 9.2, null], "900 K": [0.099, 0.97, 8.6, null]}, "second": {"300 K": [0.078, 0.76, 6.5, null], "600 K": [0.072, 0.71, 6.3, null], "900 K": [0.067, 0.66, 6.0, null]}, "third": {"300 K": [0.053, 0.52, 4.7, null], "600 K": [0.05, 0.5, 4.6, null], "900 K": [0.047, 0.47, 4.3, null]}}, "fermi_level_above_the_conduction_band_bottom_eV": {"300 K": [-0.04, 0.03, 0.2, null], "600 K": [-0.14, -0.01, 0.19, null], "900 K": [-0.26, -0.08, 0.17, null]}, "conductivity_mass_in_electron_masses": {"300 K": [0.34, 0.35, 0.41, null], "600 K": [0.37, 0.37, 0.42, null], "900 K": [0.4, 0.4, 0.45, null]}, "seebeck_mass_in_electron_masses": {"300 K": [0.34, 0.34, 0.38, null], "600 K": [0.35, 0.35, 0.38, null], "900 K": [0.37, 0.37, 0.39, null]}, "highest_power_factor_over_relaxation_time_1e10_W_per_m_K2_s": {"300 K": 2.4, "600 K": 6.7, "900 K": 12}, "doping_at_that_power_factor_per_cm3": {"300 K": 2e+19, "600 K": 6e+19, "900 K": 1e+20}, "seebeck_coefficient_at_that_power_factor_microvolt_per_K": {"300 K": -138, "600 K": -130, "900 K": -136}, "gap_of_these_bands_eV": 2.63}, "ground_state": {"method": "r²SCAN+rVV10", "program": "dft", "energy_above_hull_meV_per_atom": 0, "magnetic_order": "none"}, "notes_on_the_results": {"notes": ["The bands are r²SCAN's, corrected by a fit to HSE06's own levels at 37 k-points. Near the edges the fit misses a point that is left out of it by about 5 meV, on average.", "The bands have a gap of 2.63 eV, against a gap of 2.04 eV in r²SCAN with spin–orbit coupling.", "Within 0.3 eV of their bottom, the conduction bands have minima at Γ (one valley).", "The sums count the calculated bands' states within 1.2 eV of the band edges, with BoltzTraP2's limit on the Fermi function's argument (fd._FD_XMAX) set to 60. For the second set, our script finds the mean squared velocity at each energy in bins of 0.005 meV, on up to eight randomly shifted k-meshes.", "BoltzTraP2 interpolated the bands from 1,387 k-points that symmetry leaves distinct, and misses further points near the edges by about 1 meV. The crystal's lattice planes lie up to 8.6 Å apart, so each k-point near a band edge was put on a line of 16 across the zone, at right angles to those planes. As a check, the sums were repeated with lines of half as many, and with a Fourier series that is smoother from one line to the next, each time with other random shifts. That changes the given tables of Seebeck coefficients and conductivities by 1% or less, with a coefficient's size taken as at least 86 μV/K and at most 500.", "A null Seebeck coefficient at one doping is where the Fermi level would lie over 0.5 eV beyond the gap, which wasn't calculated."]}, "run_times": {"this_property": ["r²SCAN single point (15 atoms, 24 k-points): 9 s on 4 vCPUs (AMD EPYC).", "r²SCAN single point (15 atoms, 100 k-points): 10 s on 16 vCPUs (AMD EPYC).", "r²SCAN single point with band energies (15 atoms, 24 k-points, bands at 106 k-points): 18 s on 16 vCPUs (AMD EPYC).", "r²SCAN single point with band energies (15 atoms, 24 k-points, bands at 14 k-points): 12 s on 4 vCPUs (AMD EPYC).", "r²SCAN+SOC single point with band energies, 6 runs (15 atoms, 24 k-points): from 11 s (bands at 8 k-points) to 1.8 min (bands at 76 k-points) on 16 vCPUs, summing to 4.8 min.", "Gaussian-process model of a hybrid's correction to the bands, 3 runs: 2 s each on 4 vCPUs (Intel Xeon), summing to 6 s.", "HSE06+SOC single point with band energies, 3 runs (15 atoms, 12 k-points, light settings): from 64 s (bands at 12 k-points) to 2.5 min (bands at 9 k-points) on 32 vCPUs, summing to 5.2 min.", "r²SCAN+SOC single point with band energies, 12 runs (15 atoms, 24 k-points): from 59 s to 3.1 min (both of those: bands at 98 k-points) on 16 vCPUs (Intel Xeon), summing to 18 min.", "BoltzTraP2, band interpolation and Boltzmann transport, 3 runs (15 atoms, 14 bands): from 18 s (1,387 irreducible k-points) to 26 s (695 irreducible k-points) on 4 vCPUs (AMD EPYC), summing to 68 s.", "BoltzTraP2, band interpolation and search for valleys (15 atoms, 14 bands, 221 irreducible k-points): 4 s on 4 vCPUs (AMD EPYC).", "Together these used 9.1 vCPU-hours."]}}